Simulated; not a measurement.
{"formula": "K2Ag2NpS4", "space_group": "C2/m", "property": "refractive index and optical absorption", "method": {"name": "r²SCAN by independent particles, moved to HSE06's gap, without excitons, local fields, phonons or spin–orbit coupling", "program": "dft", "known_error": "We have no test on magnets, and in our tests on 54 other crystals with direct gaps over 1.2 eV, it missed the refractive index measured below the gap by 3% on average."}, "notes": ["In a magnet one shift for all transitions is crude, and those within an ion's own shell, which colour many such crystals, are missing. With Np, spin–orbit coupling could lower the edge by anything from almost nothing to about 1.2 eV, and no value from this spectrum is corrected for that. If p, d or f levels of Np form a band edge, spin–orbit coupling mixes them, which can brighten a weak or forbidden transition, though not one that parity forbids, and can shrink the spread between polarisations. r²SCAN misplaces the f levels of Np, so the transitions from or to them are unreliable.", "Spin–orbit coupling, which is left out, splits a partly filled f shell, and may change the gap and this spectrum markedly.", "The onsets share the error of HSE06's gap. We have no test on such magnets, and in our tests on four magnetic dioxides of actinides HSE06 missed the measured gap by 0.3 eV on average.", "The remaining notes are on the crystal's structure and ground state.", "A partly filled 5f shell has several states in r²SCAN, and a calculation can end in one that is up to 0.1 eV per atom above the lowest, with another gap and another ranking of the magnetic orders.", "The ground state's moments on neptunium are the spins alone, without the orbital moments that spin–orbit coupling brings. The real moments on neptunium, and their order, may be quite different, or they may vanish.", "r²SCAN puts the filled 5f levels of neptunium too high and the empty ones too low, so the real gap may be much wider than r²SCAN's.", "r²SCAN can choose the wrong magnetic order, or give one to a crystal that really has none."], "caution": "Some of these results are doubtful; see the notes after them.", "structure": {"cell": {"a": 14.94, "b": 4.103, "c": 7.67, "beta": 111.01}, "sites": [["K", "4i", 0.1361, 0, 0.5667], ["Ag", "4i", 0.3195, 0, 0.0189], ["Np", "2a", 0, 0, 0], ["S", "4i", 0.1926, 0, 0.1943], ["S", "4i", 0.4911, 0, 0.2364]], "relaxed_in": "r²SCAN", "starting_structure": "a calculated one from the Alexandria database"}, "values": {"refractive_index_at_long_wavelengths": 2.34, "electronic_permittivity": 5.48, "refractive_index_at_589_nm": 2.62, "refractive_index_at_589_nm_by_polarisation": {"nearly perpendicular to the ab plane": 2.34, "along b": 2.59, "at 10° from a": 2.91}, "birefringence_at_long_wavelengths": 0.257, "birefringence_at_589_nm": 0.569, "abbe_number": null, "onset_of_direct_absorption_at_1_per_μm_eV": 2.07, "onset_above_band_gap_eV": 0.23, "onset_of_direct_absorption_at_10_per_μm_eV": 2.67, "direct_absorption_at_589_nm_per_μm": 1.4, "efficiency_of_an_ideal_solar_cell_0.5_μm_thick_by_direct_absorption_percent": 18.6}, "ground_state": {"method": "r²SCAN", "program": "dft", "energy_above_hull_meV_per_atom": 0, "magnetic_order": "antiferromagnetic"}, "notes_on_the_results": {"notes": ["Every transition is moved up by 0.88 eV, which makes the least direct gap 1.96 eV, as in HSE06. The band gap in HSE06 is 1.84 eV, and without phonons nothing is absorbed between the two.", "The transition across r²SCAN's least direct gap is forbidden or nearly so: its Kane energy 2|p|²/m is under 0.01 eV. The first transition at that point whose mean Kane energy is 1 eV or more lies 1.93 eV higher.", "Some polarisation reaches 1 per μm at 2.01 eV, and at 2.33 eV all of them do, a spread of 0.32 eV. The first polarisation lies at 13° from b and the last at 6° from c, 86° apart.", "Up to 9 eV, the mean ε₂, smoothed by 0.1 eV, has 5 peaks, of which the lowest in energy and the most prominent are 1.9 at 2.8 eV, 5.3 at 4.7 eV, 5.0 at 5.4 eV and 5.6 at 7.2 eV.", "Light of 589 nm lies above the direct gap, so the index there is the real part of a complex one, which we haven't tested and which can change fast with the wavelength. The mean index rises by 0.1717 from 656 to 486 nm, for an Abbe number of 9.5, which doesn't count, since the crystal absorbs at or near those wavelengths.", "Sunlight (AM1.5G) offers 18.6 mA/cm² above the band gap of 1.84 eV, of which a film 500 nm thick on a mirror, with no reflection at its front, absorbs 13.2 by direct transitions. With only the radiative loss of a perfect absorber with that gap, a film's efficiency would be 18.6%."]}, "run_times": {"this_property": ["HSE06 single point with band energies, 2 runs (18 atoms, 3×3×3 k-mesh, bands at 9 k-points, spin-polarised): 8.6 to 8.9 min each on 32 vCPUs (Intel Xeon).", "PBEsol+U single point, 2 runs (18 atoms, 8 k-points, spin-polarised): 8 to 96 s each on 4 vCPUs (AMD EPYC).", "PBEsol+U search for the lowest filling of the orbitals (18 atoms, 8 k-points, spin-polarised, light settings): 59 s on 4 vCPUs (AMD EPYC).", "r²SCAN single point with independent-particle optics, 2 runs (18 atoms, 120 k-points, spin-polarised): 2.5 min (1 k-point for the optics, 51 empty bands) and 43 min (105 empty bands, k·p interpolation between the k-points) on 16 vCPUs (Intel Xeon).", "Together these used 22 vCPU-hours."]}}